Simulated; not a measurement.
{"formula": "Mn3SbTe3", "space_group": "P6_3/m", "property": "magnetic moments under pressure", "method": {"name": "r²SCAN+rVV10, from cells of slightly less and more volume with the shape and atoms relaxed, at 0 K", "program": "dft", "known_error": "In our tests of r²SCAN on three strongly magnetic metals, the net moment's fall with pressure was within 12% of the measured one in two of them, but three times too small in YFe₂, and in 29 crystals whose d ln m/d ln V was 1 or more, another meta-GGA found no magnetic order in half, and typically differed by a factor of two in the rest."}, "notes": ["The values leave out spin–orbit coupling.", "The remaining notes are on the crystal's structure and ground state.", "r²SCAN+rVV10 can give a metal moments that are too large, or that the real one lacks, and can choose the wrong order.", "r²SCAN's large moments on Mn made several metals' volumes over 5% too large in our tests."], "caution": "The crystal's structure or ground state is in some doubt; see the notes after the results.", "values": {"log_moment_slope_with_log_volume": 0.47, "hydrostatic_bulk_modulus_GPa": 28.4}, "structure": {"cell": {"a": 10.388, "c": 4.027}, "sites": [["Mn", "6h", 0.4829, 0.1198, 0.25], ["Sb", "2c", "1/3", "2/3", 0.25], ["Te", "6h", 0.3512, 0.2946, 0.25]], "relaxed_in": "r²SCAN+rVV10", "starting_structure": "a calculated one, made by putting other elements into a structure from the Materials Project or the Crystallography Open Database and relaxing it with the learned potential PET-OMat"}, "ground_state": {"method": "r²SCAN+rVV10", "program": "dft", "energy_above_hull_meV_per_atom": 127, "magnetic_order": "antiferromagnetic"}, "notes_on_the_results": {"notes": ["With 2% less and more volume (steps of 0.02 in ln V), and the shape and atoms relaxed, in the same magnetic order, the pressure changes by +0.58 and −0.56 GPa, which is a bulk modulus of 28.4 GPa. Each 1% of volume changes a by 0.36% and c by 0.29%.", "The integral of the spin density's size, which is 1.93 μB per atom, changes by −0.95% when squeezed and by +0.93% when stretched, so d ln m/d ln V is 0.47.", "The remaining notes are on the crystal's structure and ground state.", "Against the structure on which the magnetic orders were first compared, the lowest one's relaxation strains the crystal by up to 1.7% and shifts atoms by up to 0.12 Å."]}, "run_times": {"this_property": ["r²SCAN+rVV10 relaxation in a fixed cell, 7 runs (14 atoms, 300 k-points, spin-polarised): from 33 s (2 steps) to 64 s (4 steps) on 16 vCPUs (AMD EPYC), summing to 5.7 min."]}}